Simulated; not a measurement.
{"material": "amorphous SiO₂/largely crystalline HfO₂ with an oxide layer of 75% Ti and 25% Pm", "family": "dipole layers between amorphous silica and largely crystalline hafnia", "design": {"dopant": "Ti", "codopant": "Pm", "share": 25}, "added_cations_1e14_per_cm2": {"Pm": 1.81, "Ti": 5.44}, "method": "Learned potentials made this structure. NEP89 quenched the two films, and PET-MAD relaxed them, and then, with every mass set to 25 u, melted the middle of the stack at 5000 K, held it at 3200 K for 4.5 ps, cooled it to 1400 K in 9 ps and then to 100 K, and relaxed it. r²SCAN in our DFT code at 500 eV (PAW, Γ point, dipole correction) then relaxed it for up to 12 steps, towards 0.12 eV/Å. Atoms tagged 0 stayed where the potentials put them, and those tagged 2 moved as one body. The undoped stacks' and crystalline oxides' values were calculated beforehand in our DFT code, with the same PAW files. A threshold shift is the vacuum step of a blank, which is the same stack with a layer of HfO₂, less this stack's. The learned potential is poor for open 4f shells, so it melted La in place of Pm, and only the DFT relaxation tells the two apart. There Pm is trivalent, with its 4f electrons held in the core, so their levels are left out of the gap.", "check_against_measurements": "This method missed its check: for six elements, differences between mean shifts were 0.32 V off, where 0.25 was allowed and predicting no change gives 0.44. That supports a large change's direction, and not its size. The other quantities are unchecked. No measured shift was compared for Pm. Measured with Ti alone, in other stacks: about +0.25 V for 1 nm of its oxide (Maeng et al., Applied Physics Letters 96, 082905, 2010).", "limits": "There is no silicon channel, gate metal or fixed charge, and the layer was put at the interface by hand. The potentials have no explicit long-range electrostatics. PET-MAD's energies favour large dipoles more than r²SCAN's do, so it probably exaggerates differences between layers. The slab's free faces can set its gap. The melt's height is fixed by an assumed volume for each oxide, which the added thickness mostly repeats.", "note": "This is one small glass. Its step scatters from glass to glass by 0.6 to 1.2 V, depending on the layer, so only the mean of many is a prediction. A state's shares are as our DFT code divides it among the atoms, and another division would give other shares.", "caution": "Some of these results are doubtful; see the notes after them.", "zero_of_the_shifts": "The blank only adds HfO₂ to HfO₂, which should shift nothing, yet its vacuum step lies 0.26 ± 0.05 V from that of the stack with no layer, for an unknown cause. So the zero of these shifts is unsure by about that much, and those from the blank were mostly more negative than the measured ones. This layer's mean shift is negative from the blank and positive from the stack with no layer, so the calculation doesn't show which way it moves a threshold.", "threshold_shift_of_all_cells_V": {"mean": -0.133, "standard_error": 0.073, "cells": 127, "mean_from_the_stack_with_no_layer": 0.135}, "r2SCAN": {"vacuum_step_hafnia_less_silica_eV": -1.939, "slab_gap_eV": 3.097, "highest_filled_state_shares": {"O": 0.94, "Si": 0.02, "Hf": 0.01, "Ti": 0.02, "Pm": 0.01}, "lowest_empty_state_shares": {"O": 0.23, "Si": 0.01, "Hf": 0.02, "Ti": 0.74, "Pm": 0.0}, "threshold_shift_V": -0.064, "largest_force_left_eV_per_angstrom": 0.066, "dopants": {"Pm": {"effective_coordination_number": 5.95, "oxygen_bond_angstrom": 2.394, "share_of_its_oxygens_on_Si": 0.2, "share_of_its_oxygens_on_Hf": 0.67}, "Ti": {"effective_coordination_number": 4.42, "oxygen_bond_angstrom": 1.877, "share_of_its_oxygens_on_Si": 0.38, "share_of_its_oxygens_on_Hf": 0.5}}, "Si_O_Si_bridges": 42, "oxygens_on_one_Si": 12, "O_O_bonds": 0}, "structure_from_the_learned_potentials": {"cell_angstrom": [10.5, 10.5, 30.0], "elements": "O O Si O Si Si Si O O O O Si O O O O O O O Si O Si O Si O Si Si O O Si O Si O O O O O Si O O Si O Si Si O O Si O O O O Si Si O O O Si O Si O O O O O O O O Si O Si Si O Hf O O Hf O Hf O O Hf O Hf O O O O O Hf Hf O O Hf O O O O Hf O O Hf O O O O O O O Hf Hf O O O O Hf O Hf O Hf Hf O O Hf Hf Hf O O Hf O O Hf O Hf O O O O Hf O Hf O O O O Ti O O O Ti Ti O Ti O O O Ti O O O Ti O O O O Pm Pm O", "tags": "01110001101101101001010101101101101111000100010111111011000110001001110122111111122221211221121121211211112212212122222112221121222221112211212111111111111111111111111", "positions_angstrom": [[1.367, 3.552, 9.402], [0.367, 2.26, 11.38], [5.068, 4.46, 12.118], [5.142, 5.511, 13.356], [2.68, 0.043, 7.607], [1.785, 3.06, 7.906], [7.221, 2.867, 6.291], [4.967, 0.408, 12.013], [8.845, 8.56, 10.994], [1.906, 1.447, 7.839], [6.296, 8.692, 11.592], [4.868, 9.267, 12.143], [5.672, 4.278, 8.994], [10.369, 9.935, 15.966], [4.626, 9.018, 13.694], [3.459, 10.0, 8.953], [2.297, 6.376, 13.042], [0.466, 3.497, 6.981], [2.461, 7.602, 8.933], [1.652, 2.784, 14.688], [6.526, 1.433, 5.89], [1.214, 7.508, 13.369], [8.234, 2.994, 7.643], [7.534, 9.477, 10.932], [9.153, 5.465, 6.913], [5.224, 5.268, 14.962], [8.084, 0.675, 13.386], [6.089, 9.77, 7.124], [7.848, 0.283, 11.829], [5.26, 1.485, 13.196], [8.081, 5.749, 9.232], [10.392, 8.976, 11.175], [1.398, 1.462, 13.772], [5.876, 3.805, 6.504], [8.044, 0.112, 17.048], [0.445, 7.693, 11.967], [3.565, 4.727, 11.484], [0.117, 3.627, 10.546], [10.291, 7.312, 8.226], [7.688, 7.738, 7.701], [4.943, 3.433, 7.815], [8.245, 9.937, 14.43], [8.811, 6.591, 8.034], [9.366, 3.856, 6.761], [3.839, 0.305, 6.459], [3.788, 8.589, 11.108], [5.399, 0.698, 6.856], [0.786, 4.82, 11.463], [0.422, 3.136, 15.7], [6.497, 4.622, 11.281], [1.792, 8.958, 13.785], [0.238, 1.281, 12.642], [7.319, 4.475, 9.871], [5.242, 8.067, 8.914], [4.945, 2.914, 12.564], [8.94, 3.736, 10.271], [3.756, 8.474, 9.485], [8.5, 3.417, 5.371], [6.584, 8.789, 8.291], [2.027, 3.915, 13.6], [3.369, 8.193, 15.738], [1.533, 9.385, 7.311], [3.312, 3.668, 7.604], [7.314, 9.8, 9.34], [6.796, 1.542, 13.798], [0.505, 9.265, 9.703], [5.182, 1.82, 8.046], [8.773, 9.683, 15.96], [9.377, 1.619, 13.454], [2.171, 4.93, 12.337], [1.046, 8.33, 8.489], [0.149, 10.285, 12.076], [8.465, 9.62, 23.094], [4.967, 0.556, 24.621], [3.772, 5.557, 15.811], [3.246, 7.861, 20.527], [10.178, 4.088, 19.021], [5.292, 5.506, 18.995], [9.948, 1.668, 18.497], [8.491, 1.573, 20.653], [10.19, 2.646, 20.474], [10.212, 5.488, 22.813], [1.46, 4.369, 23.098], [3.215, 0.232, 22.81], [3.213, 5.48, 22.803], [6.8, 9.228, 18.928], [10.215, 0.237, 22.802], [6.011, 8.91, 15.904], [10.299, 6.773, 16.629], [6.714, 6.956, 24.195], [1.462, 0.554, 24.623], [9.184, 5.177, 17.073], [5.003, 10.284, 19.024], [1.46, 2.996, 24.572], [1.424, 4.141, 20.991], [1.64, 5.543, 17.146], [4.959, 2.998, 24.576], [8.397, 0.168, 19.092], [3.212, 2.954, 22.616], [7.054, 6.668, 18.677], [8.586, 5.434, 19.266], [8.462, 5.808, 24.629], [1.526, 9.295, 20.896], [1.337, 1.573, 20.55], [10.255, 6.714, 18.844], [10.035, 9.471, 18.989], [10.213, 8.211, 22.615], [6.713, 8.209, 22.612], [6.841, 7.987, 20.522], [10.214, 6.958, 24.2], [4.964, 5.806, 24.617], [4.998, 9.317, 20.952], [10.215, 2.961, 22.614], [8.484, 4.126, 20.967], [3.214, 6.953, 24.191], [3.214, 8.206, 22.607], [10.215, 1.704, 24.196], [6.715, 0.237, 22.804], [6.715, 1.702, 24.2], [3.007, 2.763, 20.473], [8.435, 9.395, 20.958], [8.465, 0.555, 24.622], [1.464, 9.62, 23.094], [3.214, 1.703, 24.2], [10.277, 8.141, 20.496], [4.649, 3.964, 17.762], [8.463, 8.25, 24.568], [1.352, 5.379, 19.318], [4.963, 8.248, 24.565], [8.466, 2.996, 24.57], [4.963, 4.365, 23.097], [6.715, 5.484, 22.806], [8.464, 4.372, 23.1], [6.944, 4.168, 18.986], [8.554, 6.839, 20.74], [1.437, 6.829, 20.733], [1.466, 8.248, 24.566], [4.965, 9.619, 23.094], [4.914, 3.825, 20.746], [6.826, 2.846, 20.492], [1.466, 5.807, 24.624], [3.228, 6.158, 19.083], [6.709, 2.958, 22.619], [5.156, 6.761, 20.614], [4.398, 9.824, 15.401], [2.876, 2.744, 15.792], [1.366, 8.057, 17.178], [4.862, 0.195, 17.108], [1.53, 9.208, 15.577], [3.126, 7.05, 17.043], [2.535, 0.001, 16.158], [6.624, 7.543, 16.758], [6.398, 6.208, 15.591], [5.572, 3.747, 15.17], [4.541, 1.022, 14.575], [3.041, 4.081, 16.967], [6.45, 1.352, 19.182], [0.364, 7.09, 14.732], [2.316, 3.546, 18.681], [9.748, 3.236, 17.116], [3.696, 1.176, 19.589], [3.381, 8.94, 18.842], [8.275, 2.734, 16.518], [8.607, 8.061, 16.44], [6.085, 2.13, 16.517], [1.542, 0.116, 18.596], [4.942, 7.045, 17.609]]}, "structure_after_r2SCAN": {"cell_angstrom": [10.5, 10.5, 30.0], "elements": "O O Si O Si Si Si O O O O Si O O O O O O O Si O Si O Si O Si Si O O Si O Si O O O O O Si O O Si O Si Si O O Si O O O O Si Si O O O Si O Si O O O O O O O O Si O Si Si O Hf O O Hf O Hf O O Hf O Hf O O O O O Hf Hf O O Hf O O O O Hf O O Hf O O O O O O O Hf Hf O O O O Hf O Hf O Hf Hf O O Hf Hf Hf O O Hf O O Hf O Hf O O O O Hf O Hf O O O O Ti O O O Ti Ti O Ti O O O Ti O O O Ti O O O O Pm Pm O", "tags": "01110001101101101001010101101101101111000100010111111011000110001001110122111111122221211221121121211211112212212122222112221121222221112211212111111111111111111111111", "positions_angstrom": [[1.367, 3.552, 9.402], [0.347, 2.166, 11.3], [5.11, 4.362, 12.026], [5.172, 5.43, 13.249], [2.68, 0.043, 7.607], [1.785, 3.06, 7.906], [7.221, 2.867, 6.291], [5.038, 0.334, 11.962], [8.867, 8.494, 10.965], [1.906, 1.447, 7.839], [6.35, 8.618, 11.555], [4.929, 9.202, 12.097], [5.672, 4.278, 8.994], [10.47, 9.825, 15.772], [4.721, 8.927, 13.644], [3.459, 10.0, 8.953], [2.416, 6.31, 12.896], [0.466, 3.497, 6.981], [2.461, 7.602, 8.933], [1.761, 2.697, 14.557], [6.526, 1.433, 5.89], [1.332, 7.425, 13.26], [8.234, 2.994, 7.643], [7.572, 9.432, 10.905], [9.153, 5.465, 6.913], [5.343, 5.152, 14.834], [8.152, 0.606, 13.324], [6.089, 9.77, 7.124], [7.898, 0.255, 11.766], [5.324, 1.412, 13.144], [8.081, 5.749, 9.232], [10.409, 8.914, 11.16], [1.499, 1.384, 13.64], [5.876, 3.805, 6.504], [8.172, -0.007, 16.887], [0.506, 7.626, 11.896], [3.619, 4.61, 11.362], [0.122, 3.575, 10.531], [10.291, 7.312, 8.226], [7.688, 7.738, 7.701], [4.943, 3.433, 7.815], [8.316, 9.807, 14.289], [8.811, 6.591, 8.034], [9.366, 3.856, 6.761], [3.839, 0.305, 6.459], [3.805, 8.558, 11.102], [5.399, 0.698, 6.856], [0.8, 4.732, 11.483], [0.504, 3.039, 15.529], [6.563, 4.528, 11.251], [1.922, 8.86, 13.707], [0.273, 1.213, 12.582], [7.361, 4.437, 9.837], [5.242, 8.067, 8.914], [5.005, 2.821, 12.484], [8.972, 3.715, 10.218], [3.756, 8.474, 9.485], [8.5, 3.417, 5.371], [6.584, 8.789, 8.291], [2.175, 3.849, 13.519], [3.492, 8.116, 15.669], [1.533, 9.385, 7.311], [3.312, 3.668, 7.604], [7.314, 9.8, 9.34], [6.856, 1.445, 13.78], [0.505, 9.265, 9.703], [5.182, 1.82, 8.046], [8.883, 9.549, 15.8], [9.434, 1.564, 13.431], [2.25, 4.849, 12.24], [1.046, 8.33, 8.489], [0.154, 10.196, 12.092], [8.637, 9.439, 22.905], [5.139, 0.375, 24.432], [3.916, 5.465, 15.704], [3.419, 7.689, 20.342], [10.345, 3.93, 18.85], [5.454, 5.345, 18.827], [10.154, 1.505, 18.326], [8.657, 1.41, 20.458], [10.364, 2.477, 20.286], [10.384, 5.307, 22.623], [1.632, 4.188, 22.909], [3.387, 0.051, 22.62], [3.385, 5.299, 22.614], [6.964, 9.069, 18.742], [10.387, 0.056, 22.612], [6.136, 8.772, 15.792], [10.435, 6.628, 16.482], [6.886, 6.775, 24.005], [1.634, 0.373, 24.433], [9.324, 5.035, 16.935], [5.171, 10.134, 18.838], [1.632, 2.815, 24.383], [1.591, 3.969, 20.811], [1.787, 5.434, 16.999], [5.131, 2.817, 24.387], [8.571, 0.015, 18.902], [3.384, 2.773, 22.427], [7.215, 6.511, 18.518], [8.742, 5.274, 19.094], [8.634, 5.627, 24.439], [1.705, 9.133, 20.691], [1.512, 1.41, 20.378], [10.405, 6.559, 18.691], [10.203, 9.326, 18.831], [10.385, 8.03, 22.426], [6.885, 8.028, 22.422], [7.006, 7.823, 20.333], [10.386, 6.777, 24.011], [5.136, 5.626, 24.428], [5.163, 9.155, 20.76], [10.387, 2.78, 22.425], [8.662, 3.954, 20.785], [3.386, 6.772, 24.002], [3.386, 8.024, 22.418], [10.387, 1.523, 24.007], [6.887, 0.056, 22.615], [6.887, 1.521, 24.01], [3.181, 2.6, 20.279], [8.593, 9.227, 20.773], [8.637, 0.374, 24.433], [1.636, 9.438, 22.904], [3.386, 1.522, 24.011], [10.432, 7.97, 20.309], [4.83, 3.786, 17.605], [8.635, 8.069, 24.378], [1.507, 5.222, 19.153], [5.135, 8.067, 24.376], [8.638, 2.815, 24.38], [5.135, 4.184, 22.908], [6.887, 5.303, 22.617], [8.636, 4.19, 22.91], [7.103, 4.014, 18.826], [8.714, 6.674, 20.579], [1.604, 6.667, 20.566], [1.638, 8.067, 24.377], [5.137, 9.438, 22.904], [5.078, 3.654, 20.576], [6.995, 2.684, 20.309], [1.638, 5.626, 24.434], [3.388, 6.0, 18.92], [6.881, 2.777, 22.43], [5.319, 6.595, 20.446], [4.523, 9.732, 15.327], [2.967, 2.626, 15.668], [1.46, 7.946, 17.058], [5.054, 0.128, 16.954], [1.647, 9.124, 15.498], [3.26, 6.951, 16.947], [2.627, -0.093, 16.17], [6.772, 7.402, 16.615], [6.545, 6.079, 15.431], [5.656, 3.627, 15.038], [4.598, 0.942, 14.513], [3.212, 3.964, 16.81], [6.591, 1.202, 19.01], [0.486, 6.952, 14.598], [2.492, 3.418, 18.517], [9.882, 3.085, 16.978], [3.831, 0.992, 19.404], [3.544, 8.76, 18.64], [8.368, 2.592, 16.469], [8.743, 7.937, 16.294], [6.207, 2.04, 16.384], [1.715, -0.086, 18.544], [5.103, 6.895, 17.472]]}, "notes_on_the_results": {"known_limit": "Where our DFT code holds a lanthanide's 4f shell in the core, it uses pslibrary's PAW files with an added f projector. That projector was set by agreement with VASP, so a repeat in VASP isn't wholly independent. "}, "run_times": ["melt and quench of 2 cells with the learned potential PET-MAD, 64 runs (167 atoms): 2,032 to 8,424 s each on 4 vCPUs (AMD EPYC, Intel Xeon).", "r²SCAN relaxation in our DFT code, 128 runs (167 atoms): 123 to 1,285 s each on 16 vCPUs (AMD EPYC, Intel Xeon).", "HSE06 single point in our DFT code, 4 runs (167 atoms): 502 to 1,219 s each on 16 vCPUs (AMD EPYC, Intel Xeon)."]}